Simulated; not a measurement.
{"formula": "CoSn", "space_group": "P6/mmm", "property": "phonon-limited electrical resistivity", "method": {"name": "An attempt at harmonic phonons and their coupling to each spin's electrons by linear response in PBEsol, without spin–orbit coupling", "program": "dft", "known_error": "It leaves out magnons and disorder of the spins, and in our tests it gave 0.24 to 0.79 times the measured resistivities of seven magnets that are ordered at 300 K, and Fe's current a polarisation of 21%, against 77% measured in a film (arXiv:2412.20531)."}, "notes": ["It's in PBEsol since the DFT code's linear response in r²SCAN doesn't take magnets.", "The remaining notes are on the crystal's structure and ground state.", "r²SCAN puts the magnetic metals Cr, Fe and Co too low in energy beside many of their compounds, so one that has been made can seem unstable, most of all where that element is among its competing phases. r²SCAN puts grey tin, the reference for Sn, about 0.1 eV per atom too far below white tin, the metal (against the real difference in Mehl et al., arXiv:2010.07168). So a metal's formation energy can be about 0.1 eV too high for each Sn atom, as our fit to measured intermetallics also finds, with a wide scatter. That changes its energy above the hull only where elemental Sn is a competing phase.", "r²SCAN can give a metal moments that are too large, or that the real one lacks, and can choose the wrong order."], "caution": "The crystal's structure or ground state is in some doubt; see the notes after the results.", "structure": {"cell": {"a": 5.256, "c": 4.291}, "sites": [["Co", "3f", 0.5, 0, 0], ["Sn", "1a", 0, 0, 0], ["Sn", "2d", "1/3", "2/3", 0.5]], "relaxed_in": "r²SCAN", "starting_structure": "a calculated one from the Materials Project"}, "values": {"resistivity_300K_microohm_cm": null}, "measured": ["The measured resistivity is 120 μΩ cm, in the basal plane, at an unstated temperature, on a single crystal (quoted by Nakatani et al., arXiv:2508.21711, 2025).", "A measured resistivity includes scattering by defects, and in a magnet by spins."], "ground_state": {"method": "r²SCAN", "program": "dft", "energy_above_hull_meV_per_atom": 52, "magnetic_order": "antiferromagnetic"}, "notes_on_the_results": {"notes": ["No value is given. PBEsol loses its moments, so the response would be of another state than the ground state's. Either state may be the real one.", "The remaining notes are on the crystal's structure and ground state.", "Learned potentials relaxed some other structures of this formula and put them higher, and DFT didn't calculate them, so one may still be lower.", "A non-collinear magnetic order, of which none was calculated, is likely to be lower.", "In its magnetic order, a distortion strains the crystal by up to 1.7% and shifts atoms by up to 0.02 Å, which is averaged out in the structure that is given."]}, "run_times": {"this_property": ["PBEsol single point (12 atoms, 48 k-points, spin-polarised): 9 s on 4 vCPUs (AMD EPYC).", "PBEsol single point (12 atoms, 500 k-points, spin-polarised): 14 s on 16 vCPUs (AMD EPYC).", "PBEsol relaxation, 2 runs (12 atoms): 12 s (180 k-points, 6 steps) and 17 s (500 k-points, 3 steps) on 16 vCPUs (AMD EPYC).", "Together these used 12 vCPU-minutes."]}}